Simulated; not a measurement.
{"material": "amorphous SiO₂/largely crystalline HfO₂ with an oxide layer of 75% La and 25% Ac", "family": "dipole layers between amorphous silica and largely crystalline hafnia", "design": {"dopant": "Ac", "codopant": "La", "share": 75}, "added_cations_1e14_per_cm2": {"Ac": 1.81, "La": 5.44}, "method": "Learned potentials made this structure. NEP89 quenched the two films, and PET-MAD relaxed them, and then, with every mass set to 25 u, melted the middle of the stack at 5000 K, held it at 3200 K for 4.5 ps, cooled it to 1400 K in 9 ps and then to 100 K, and relaxed it. r²SCAN at 500 eV (PAW, Γ point, dipole correction) then relaxed it for up to 12 steps, towards 0.12 eV/Å. Atoms tagged 0 stayed where the potentials put them, and those tagged 2 moved as one body. The undoped stacks' and crystalline oxides' values were calculated beforehand in the DFT code, with the same PAW files. A threshold shift is the vacuum step of a blank, which is the same stack with a layer of HfO₂, less this stack's.", "check_against_measurements": "This method missed its check: for six elements, differences between mean shifts were 0.32 V off, where 0.25 was allowed and predicting no change gives 0.44. That supports a large change's direction, and not its size. The other quantities are unchecked. No measured shift was compared for Ac.", "limits": "There is no silicon channel, gate metal or fixed charge, and the layer was put at the interface by hand. The potentials have no explicit long-range electrostatics. PET-MAD's energies favour large dipoles more than r²SCAN's do, so it probably exaggerates differences between layers. The slab's free faces can set its gap. The melt's height is fixed by an assumed volume for each oxide, which the added thickness mostly repeats.", "note": "This is one small glass. Its step scatters from glass to glass by 0.6 to 1.2 V, depending on the layer, so only the mean of many is a prediction. A state's shares are as the DFT code divides it among the atoms, and another division would give other shares.", "zero_of_the_shifts": "The blank only adds HfO₂ to HfO₂, which should shift nothing, yet its vacuum step lies 0.26 ± 0.05 V from that of the stack with no layer, for an unknown cause. So the zero of these shifts is unsure by about that much, and those from the blank were mostly more negative than the measured ones.", "threshold_shift_of_all_cells_V": {"mean": -0.598, "standard_error": 0.068, "cells": 128, "mean_from_the_stack_with_no_layer": -0.333}, "r2SCAN": {"vacuum_step_hafnia_less_silica_eV": -0.453, "slab_gap_eV": 4.282, "highest_filled_state_shares": {"Si": 0.0, "O": 0.95, "Hf": 0.05, "La": 0.0, "Ac": 0.0}, "lowest_empty_state_shares": {"Si": 0.12, "O": 0.54, "Hf": 0.11, "La": 0.22, "Ac": 0.01}, "threshold_shift_V": -0.398, "largest_force_left_eV_per_angstrom": 0.119, "dopants": {"Ac": {"effective_coordination_number": 6.01, "oxygen_bond_angstrom": 2.556, "share_of_its_oxygens_on_Si": 0.17, "share_of_its_oxygens_on_Hf": 0.92}, "La": {"effective_coordination_number": 5.71, "oxygen_bond_angstrom": 2.448, "share_of_its_oxygens_on_Si": 0.52, "share_of_its_oxygens_on_Hf": 0.59}}, "Si_O_Si_bridges": 41, "oxygens_on_one_Si": 14, "O_O_bonds": 0}, "structure_from_the_learned_potentials": {"cell_angstrom": [10.5, 10.5, 29.0], "elements": "Si O Si O O O O O O Si O O O O Si Si O Si O Si O O O O Si O Si Si O O Si O O Si Si Si O O O Si O Si O O O Si Si Si Si O O O O O O O O O O O Si Si O O Si O O Si O O O O O O O Hf Hf O O Hf O O O Hf O O Hf O Hf O O Hf O Hf O O Hf Hf O O Hf O O Hf O O O O Hf Hf Hf O O O O O Hf O Hf O O O O O O O O Hf Hf O O O Hf Hf Hf O O O O O O Hf Hf O O O O La O La O La Ac O O O La O O O O La Ac La", "tags": "00010100001101010001111001111001111101100101001000011001000111011110001111212111112121212121211111221211212122221112212222211211122122121222122211111111111111111111", "positions_angstrom": [[9.522, 5.212, 6.243], [1.116, 10.161, 7.453], [8.882, 2.516, 6.236], [4.932, 0.159, 10.914], [2.77, 6.05, 5.41], [0.342, 3.093, 11.686], [8.828, 3.955, 5.459], [6.67, 3.954, 8.809], [2.35, 8.626, 5.528], [1.227, 9.735, 5.864], [7.599, 0.036, 10.74], [8.812, 2.794, 17.422], [7.623, 1.512, 5.969], [4.373, 8.438, 9.748], [9.323, 7.994, 6.183], [3.224, 4.466, 9.007], [2.025, 3.406, 5.148], [4.542, 7.228, 8.694], [2.175, 1.933, 7.199], [1.113, 8.928, 14.907], [3.485, 0.384, 13.717], [0.74, 1.923, 9.298], [10.164, 5.548, 12.57], [5.944, 7.46, 7.875], [6.15, 8.318, 6.495], [1.574, 10.283, 15.677], [3.507, 9.417, 13.167], [9.982, 8.135, 9.279], [2.814, 0.22, 9.321], [8.635, 5.38, 7.61], [1.447, 2.0, 5.741], [7.493, 2.636, 14.833], [6.298, 2.314, 10.65], [5.223, 7.06, 13.522], [0.413, 3.336, 10.074], [0.404, 4.141, 12.964], [1.71, 0.561, 5.021], [4.187, 3.189, 9.328], [6.471, 1.036, 12.936], [3.375, 7.465, 5.979], [9.518, 6.581, 5.4], [6.312, 0.861, 11.328], [7.717, 8.217, 6.075], [4.084, 5.824, 9.437], [3.365, 7.484, 7.604], [2.111, 4.739, 6.124], [3.706, 9.8, 10.306], [8.258, 4.146, 8.586], [6.875, 0.624, 7.135], [3.033, 4.495, 7.42], [9.944, 7.774, 7.689], [6.664, 6.818, 12.867], [2.249, 2.498, 15.406], [5.924, 9.937, 6.587], [8.842, 2.826, 7.834], [10.051, 9.812, 9.578], [4.935, 7.755, 5.524], [0.576, 4.932, 6.623], [10.242, 9.147, 5.494], [2.895, 9.269, 11.634], [8.41, 9.869, 9.489], [5.721, 2.713, 9.199], [5.98, 1.523, 8.127], [0.528, 7.342, 10.132], [6.154, 2.299, 13.993], [9.436, 4.084, 9.788], [4.96, 8.703, 13.346], [1.67, 0.915, 8.351], [10.326, 1.927, 5.864], [8.086, 10.448, 7.98], [1.774, 4.331, 9.802], [5.72, 3.687, 13.296], [8.718, 0.18, 15.46], [10.331, 5.306, 18.37], [1.371, 4.566, 23.975], [2.843, 7.574, 19.92], [8.376, 6.01, 22.445], [1.108, 2.897, 18.909], [7.033, 8.82, 15.967], [9.976, 6.976, 19.546], [1.909, 4.966, 16.551], [1.346, 0.657, 20.338], [6.619, 2.175, 21.969], [10.112, 10.134, 19.823], [1.364, 2.122, 23.912], [4.421, 9.825, 16.487], [3.12, 3.418, 23.551], [1.374, 6.011, 20.272], [6.621, 3.425, 23.555], [3.517, 3.844, 19.426], [4.874, 9.816, 23.971], [2.832, 1.937, 19.714], [10.118, 7.418, 21.954], [5.109, 4.934, 18.775], [8.656, 0.912, 20.307], [0.977, 8.429, 19.519], [7.904, 10.153, 17.208], [7.246, 6.882, 16.455], [6.624, 10.145, 22.158], [8.377, 9.822, 23.969], [4.961, 0.005, 18.424], [3.124, 4.889, 22.159], [3.234, 6.302, 18.404], [6.873, 7.588, 19.829], [10.12, 10.144, 22.148], [4.58, 0.879, 20.195], [3.119, 2.168, 21.963], [6.731, 3.81, 18.858], [4.874, 0.759, 22.449], [10.124, 8.671, 23.537], [1.372, 0.756, 22.437], [10.113, 2.172, 21.958], [6.084, 6.679, 18.116], [6.536, 1.116, 17.464], [8.76, 8.586, 20.014], [8.372, 2.13, 23.921], [4.874, 6.007, 22.448], [9.772, 10.496, 17.925], [3.125, 8.67, 23.541], [6.634, 7.423, 21.963], [3.127, 7.416, 21.959], [3.126, 10.141, 22.151], [4.868, 4.568, 23.979], [2.464, 8.442, 14.0], [4.992, 6.435, 20.348], [1.373, 7.374, 23.907], [6.587, 9.289, 18.766], [1.794, 4.73, 18.522], [6.904, 3.144, 16.834], [8.384, 7.379, 23.92], [6.623, 4.895, 22.166], [5.076, 4.263, 16.882], [8.372, 0.763, 22.443], [1.373, 6.002, 22.441], [3.378, 0.92, 15.691], [4.867, 2.125, 23.925], [5.042, 2.036, 15.159], [4.879, 7.375, 23.918], [8.373, 4.573, 23.976], [10.123, 4.889, 22.155], [8.279, 6.041, 20.287], [6.629, 8.672, 23.547], [10.119, 3.419, 23.547], [1.375, 9.816, 23.962], [3.384, 1.3, 17.858], [1.935, 4.59, 13.182], [10.123, 3.66, 14.301], [3.591, 7.758, 16.573], [3.789, 8.88, 18.843], [1.755, 6.697, 11.947], [8.321, 8.224, 9.644], [10.281, 5.804, 16.027], [8.995, 3.255, 19.736], [8.797, 7.299, 17.714], [5.324, 6.711, 15.162], [8.576, 6.956, 14.806], [7.87, 4.954, 13.569], [3.934, 6.27, 12.99], [1.14, 7.725, 15.996], [10.431, 9.008, 13.853], [7.71, 4.935, 16.077], [3.657, 4.272, 14.794], [10.448, 1.774, 16.001], [8.133, 9.05, 13.886]]}, "structure_after_r2SCAN": {"cell_angstrom": [10.5, 10.5, 29.0], "elements": "Si O Si O O O O O O Si O O O O Si Si O Si O Si O O O O Si O Si Si O O Si O O Si Si Si O O O Si O Si O O O Si Si Si Si O O O O O O O O O O O Si Si O O Si O O Si O O O O O O O Hf Hf O O Hf O O O Hf O O Hf O Hf O O Hf O Hf O O Hf Hf O O Hf O O Hf O O O O Hf Hf Hf O O O O O Hf O Hf O O O O O O O O Hf Hf O O O Hf Hf Hf O O O O O O Hf Hf O O O O La O La O La Ac O O O La O O O O La Ac La", "tags": "00010100001101010001111001111001111101100101001000011001000111011110001111212111112121212121211111221211212122221112212222211211122122121222122211111111111111111111", "positions_angstrom": [[9.522, 5.212, 6.243], [1.116, 10.161, 7.453], [8.882, 2.516, 6.236], [4.907, 0.176, 10.804], [2.77, 6.05, 5.41], [0.426, 3.125, 11.664], [8.828, 3.955, 5.459], [6.67, 3.954, 8.809], [2.35, 8.626, 5.528], [1.227, 9.735, 5.864], [7.573, -0.018, 10.74], [8.56, 2.691, 17.27], [7.623, 1.512, 5.969], [4.365, 8.439, 9.731], [9.323, 7.994, 6.183], [3.246, 4.465, 9.007], [2.025, 3.406, 5.148], [4.542, 7.228, 8.694], [2.175, 1.933, 7.199], [1.116, 8.836, 14.799], [3.568, 0.392, 13.605], [0.736, 1.911, 9.293], [9.848, 5.501, 12.336], [5.944, 7.46, 7.875], [6.15, 8.318, 6.495], [1.328, 10.333, 15.356], [3.569, 9.412, 13.103], [9.951, 8.13, 9.267], [2.802, 0.202, 9.291], [8.635, 5.38, 7.61], [1.447, 2.0, 5.741], [7.383, 2.471, 14.712], [6.347, 2.282, 10.638], [5.104, 6.961, 13.224], [0.441, 3.347, 10.048], [0.198, 4.23, 12.868], [1.71, 0.561, 5.021], [4.196, 3.175, 9.332], [6.363, 0.894, 12.9], [3.375, 7.465, 5.979], [9.518, 6.581, 5.4], [6.281, 0.818, 11.292], [7.717, 8.217, 6.075], [4.144, 5.8, 9.388], [3.365, 7.484, 7.604], [2.111, 4.739, 6.124], [3.677, 9.786, 10.279], [8.258, 4.146, 8.586], [6.875, 0.624, 7.135], [3.033, 4.495, 7.42], [9.944, 7.774, 7.689], [6.539, 6.689, 12.56], [2.086, 2.456, 15.156], [5.924, 9.937, 6.587], [8.842, 2.826, 7.834], [10.027, 9.796, 9.596], [4.935, 7.755, 5.524], [0.576, 4.932, 6.623], [10.242, 9.147, 5.494], [2.852, 9.293, 11.606], [8.393, 9.846, 9.482], [5.73, 2.71, 9.206], [5.98, 1.523, 8.127], [0.51, 7.319, 10.084], [6.005, 2.155, 13.938], [9.452, 4.064, 9.766], [4.999, 8.641, 13.132], [1.67, 0.915, 8.351], [10.326, 1.927, 5.864], [8.086, 10.448, 7.98], [1.786, 4.316, 9.746], [5.537, 3.504, 13.187], [8.609, -0.102, 15.186], [10.141, 5.273, 18.121], [1.126, 4.495, 23.773], [2.591, 7.532, 19.721], [8.131, 5.94, 22.243], [0.886, 2.822, 18.72], [6.784, 8.639, 15.708], [9.76, 6.914, 19.333], [1.757, 4.863, 16.397], [1.113, 0.577, 20.136], [6.374, 2.104, 21.767], [9.862, 10.074, 19.61], [1.12, 2.052, 23.71], [4.188, 9.762, 16.35], [2.875, 3.347, 23.349], [1.125, 5.939, 20.089], [6.376, 3.354, 23.354], [3.293, 3.759, 19.257], [4.629, 9.746, 23.77], [2.602, 1.857, 19.525], [9.873, 7.347, 21.752], [4.877, 4.84, 18.61], [8.411, 0.825, 20.123], [0.747, 8.368, 19.325], [7.71, 9.956, 16.957], [7.097, 6.724, 16.26], [6.379, 10.074, 21.956], [8.132, 9.752, 23.767], [4.797, -0.051, 18.262], [2.879, 4.818, 21.958], [3.012, 6.241, 18.25], [6.628, 7.5, 19.638], [9.876, 10.073, 21.946], [4.366, 0.814, 20.02], [2.874, 2.097, 21.762], [6.458, 3.67, 18.682], [4.629, 0.689, 22.247], [9.879, 8.601, 23.336], [1.127, 0.686, 22.235], [9.868, 2.101, 21.756], [5.877, 6.589, 17.9], [6.391, 0.953, 17.252], [8.536, 8.506, 19.782], [8.127, 2.059, 23.719], [4.629, 5.936, 22.246], [9.531, 10.424, 17.713], [2.881, 8.599, 23.34], [6.389, 7.352, 21.761], [2.883, 7.346, 21.757], [2.881, 10.07, 21.949], [4.623, 4.498, 23.778], [2.586, 8.466, 14.033], [4.794, 6.328, 20.156], [1.129, 7.304, 23.705], [6.39, 9.168, 18.519], [1.576, 4.654, 18.352], [6.665, 3.03, 16.681], [8.139, 7.308, 23.718], [6.378, 4.825, 21.964], [4.838, 4.254, 16.701], [8.127, 0.693, 22.241], [1.128, 5.932, 22.239], [3.18, 0.898, 15.564], [4.622, 2.054, 23.723], [4.938, 1.984, 15.168], [4.634, 7.305, 23.716], [8.128, 4.502, 23.774], [9.878, 4.819, 21.953], [8.045, 5.978, 20.064], [6.384, 8.602, 23.346], [9.875, 3.348, 23.345], [1.13, 9.746, 23.76], [3.211, 1.254, 17.684], [1.587, 4.891, 13.351], [9.87, 3.678, 14.145], [3.664, 7.624, 16.448], [3.685, 8.801, 18.754], [1.446, 6.949, 12.108], [8.298, 8.205, 9.616], [10.241, 5.831, 15.796], [8.772, 3.202, 19.565], [8.634, 7.274, 17.451], [5.204, 6.51, 14.839], [8.395, 6.803, 14.605], [7.66, 4.81, 13.407], [3.758, 6.306, 12.662], [1.182, 7.729, 15.975], [10.542, 8.486, 13.643], [7.498, 4.794, 15.895], [3.499, 4.22, 14.634], [10.153, 1.746, 15.761], [8.004, 8.827, 13.657]]}, "run_times": ["melt and quench of 2 cells with the learned potential PET-MAD, 64 runs (164 atoms): 1,995 to 6,386 s each on 4 vCPUs (AMD EPYC, Intel Xeon).", "r²SCAN relaxation, 128 runs (164 atoms): 280 to 3,078 s each on 16 vCPUs (AMD EPYC, Intel Xeon).", "HSE06 single point, 4 runs (164 atoms): 790 to 1,304 s each on 16 vCPUs (AMD EPYC, Intel Xeon)."]}